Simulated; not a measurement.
{"formula": "Sr3Rh4Pb13", "space_group": "Pm-3n", "property": "Bader charges", "method": {"name": "r²SCAN, with Bader's analysis of the density", "program": "our DFT code", "known_error": "In our tests on over 100 crystals, our DFT code's and VASP's mean charges of an element differed by 0.01 e in the median, and by about 0.3 e at most, in perchlorates, where our DFT code's match a calculation with all the electrons."}, "notes": ["A Bader charge is not an oxidation state: in a salt it's usually smaller, and in an alloy it also counts how the atoms share the space.", "Our own script averages the atoms' charges, and gives any maximum of the density on a bond between two like atoms of a non-metal or metalloid to those atoms.", "Electrons between the atoms, as in an electride, count as an atom's unless the density has a maximum there.", "The values leave out spin–orbit coupling."], "structure": {"cell": {"a": 10.193}, "sites": [["Sr", "6c", 0.25, 0, 0.5], ["Rh", "8e", 0.25, 0.25, 0.25], ["Pb", "2a", 0, 0, 0], ["Pb", "24k", 0, 0.1559, 0.3019]], "relaxed_in": "r²SCAN", "starting_structure": "a measured one from the Crystallography Open Database"}, "values": {"mean_charges_e": {"Sr": 1.38, "Rh": -0.76, "Pb": -0.09}, "mean_basin_volumes_Å3": {"Sr": 19.9, "Rh": 22.1, "Pb": 29.3}}, "ground_state": {"method": "r²SCAN", "program": "our DFT code", "energy_above_hull_meV_per_atom": 0, "magnetic_order": "none"}, "run_times": {"this_property": ["Our DFT code, r²SCAN single point with Bader charges (40 atoms, 5×5×5 k-mesh): 24 s on 16 vCPUs (AMD EPYC)."]}}